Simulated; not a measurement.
{"formula": "Mg2SnGeP4", "space_group": "I-4", "property": "Pockels effect", "method": {"name": "r²SCAN perturbation theory for χ⁽²⁾, the Raman tensors, the Born charges and the vibrations at Γ, in a clamped cell at 0 K and at low optical frequency", "program": "The DFT code, with our own scripts for combining those by Veithen, Gonze and Ghosez's formula", "known_error": "In our tests on ten bulk crystals with gaps over 1.5 eV in r²SCAN, a main entry was typically 16% from the measured one and 0.6 to 1.3 times it, but three or four times off against films of AlN and GaN, and other entries were rougher."}, "notes": ["r is in Voigt's notation, with x, y and z along a, b and c. Symmetry gives the entries that aren't listed, and all change sign in the inverted crystal.", "Each largest value is over all polarisations of the light and directions of the field. The field's sense, which isn't given, is the one that makes r positive, and its parts' signs follow that.", "A field E changes the refractive index n by −n³rE/2.", "The values leave out spin–orbit coupling.", "The remaining notes are on the crystal's structure and ground state.", "The gap in r²SCAN is typically 20 to 30% too narrow, by our tests."], "values": {"largest_r_pm_per_V": 3.43, "largest_n3r_pm_per_V": 81.5, "largest_n3r_over_the_permittivity_along_the_field_pm_per_V": 7.65, "of_the_largest_r": {"light_polarised": "at θ = 56° from z and φ = −41° from x", "field": "at θ = 53° from z and φ = −40° from x", "electrons_part_pm_per_V": 4.02, "ions_part_pm_per_V": -0.59, "clamped_permittivity_along_the_field": 10.7, "vibrations_that_give_most": [{"frequency_cm-1": 349, "part_pm_per_V": -0.31, "kinetic_energy": "62% on P and 31% on Mg"}, {"frequency_cm-1": 336, "part_pm_per_V": -0.24, "kinetic_energy": "56% on P and 36% on Mg"}, {"frequency_cm-1": 365, "part_pm_per_V": -0.13, "kinetic_energy": "66% on P, 17% on Mg and 16% on Ge"}]}, "r_pm_per_V": {"r63": -3.0, "r41": -2.9, "r51": 0.46, "r13": 0.42}, "electrons_parts_pm_per_V": {"r63": -3.62, "r41": -3.36, "r51": 0.46, "r13": 0.49}, "ions_parts_pm_per_V": {"r63": 0.62, "r41": 0.45, "r51": 0.0, "r13": -0.07}, "refractive_indices_for_light_polarised": {"across c": 2.839, "along c": 2.947}}, "structure": {"cell": {"a": 5.827, "c": 11.085}, "sites": [["Mg", "2a", 0, 0, 0], ["Mg", "2c", 0, 0.5, 0.25], ["Sn", "2b", 0, 0, 0.5], ["Ge", "2d", 0, 0.5, 0.75], ["P", "8g", 0.2329, 0.2652, 0.6309]], "relaxed_in": "r²SCAN", "starting_structure": "a calculated one from the Open Quantum Materials Database"}, "ground_state": {"method": "r²SCAN", "program": "dft", "energy_above_hull_meV_per_atom": 7, "magnetic_order": "none"}, "notes_on_the_results": {"notes": ["The electrons' response keeps r²SCAN's own gap, which is about 1.9 eV on its k-mesh, though a mesh can miss the band edges. The cell is clamped, as above its acoustic resonances, so the part that a piezoelectric strain adds is left out.", "The product n³r is largest for about the same light and field as r.", "The ratio of n³r to the clamped permittivity along the field is largest for about the same light and field as r."]}, "run_times": {"this_property": ["r²SCAN DFPT Raman tensors and χ⁽²⁾ with their ground state (8 atoms, 4×4×4 k-mesh, 6×6×6 k-mesh for the density and further k-points of its own for the field's response): 1.9 min on 16 vCPUs (AMD EPYC).", "r²SCAN DFPT Γ-point phonons, permittivity and Born charges with their ground state (8 atoms, 75 k-points, 7×7×7 k-mesh for the density and further k-points of its own for the field's response): 69 s on 4 vCPUs (AMD EPYC 9R45).", "Together these used 34 vCPU-minutes."]}}